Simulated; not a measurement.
{"reaction": "[Co(CH₂N₅)(H₂O)₅]²⁺ ⇌ [Co(CH₂N₅)(OH)(H₂O)₄]⁺ + H⁺", "what": "Loss of a proton from Co(III) with 1 × 5-aminotetrazolate, at a net charge of +2", "ligand": {"name": "5-aminotetrazolate", "as_a_neutral_molecule": "CH₃N₅", "SMILES_without_its_movable_protons,_and_with_its_donors_numbered": "Nc1[n-:1][n:2][n:3][n:4]1"}, "about": "An equilibrium in water at 25 °C and infinite dilution, of the sort that decides what wet etches, cleans and polishes dissolve and keep in solution. A complex here has one central atom, and is given in its lowest form found, with whatever number of bound waters that has. Ions and ligands are crossed to fill series, so many of these species would really precipitate, polymerise or react further, or form too slowly to be seen, and none of that is considered.", "series": ["Loss of a proton from M(III) with 1 × 5-aminotetrazolate, at a net charge of +2", "Loss of a proton from Co(III) with 1 × L, at a net charge of +2", "Loss of a proton from Co(III) with n × 5-aminotetrazolate, at a net charge of +3 − n", "Loss of a proton from Co(III) with 1 × 5-aminotetrazolate, at a net charge of q"], "method": {"solvent": "There are two models of the water, both inside a continuum. The fuller one gives each solute 12 explicit outer waters, beyond any that are bound to its centre. The other has no outer waters. The continuum has no hydrogen bonds, and hydrates small or highly charged ions too weakly, so without outer waters a reaction that neutralises charge is often too favourable by many powers of ten.", "structures": "The learned potential OrbMol-v2, with a cheap continuum and corrections from DFT, searched the number of bound waters, the donors, the protons' places, the shape and the conformation. The lowest forms were then relaxed in B3LYP-D4 by PySCF, in C-PCM water with SMD's radii, with def2-SVP on H to F, def2-TZVP on heavier atoms (less the main groups' f functions), and diffuse functions on N, chalcogens and halogens. They were ranked by their free energy in ωB97M-V, the main method, less 8 kJ/mol for each bound water, which is our estimate of its gain from outer waters. The lowest was given outer waters, as were any close second and any likely form with one or two more bound waters, which may last only among outer ones. The lowest of those was then taken, by that method and the potential's vibrations, or by DFT's own where those were in doubt. It's used in every method. The model with no outer waters uses the form from which that cluster was begun, which needn't be its own lowest. Except under its clusters, a species is described below as it is with no outer waters.", "outer_waters": "The learned potential searched about 250 arrangements of the outer waters on that form, and B3LYP-D4 relaxed the whole of the likeliest cluster in which the solute keeps its protons and ligands. Its vibrations are from one-sided differences of DFT's forces, less the potential's estimate of their anharmonic error. A solute X has the chemical potential of X(H₂O)₁₂, less that of (H₂O)₁₂ at a twelfth of the liquid's concentration. One minimum so stands for the liquid's many arrangements. Bound waters may come off as it relaxes, which leaves more than 12 outer ones, and those further ones are subtracted at water's own chemical potential. The solute's conformation isn't searched again among the waters, so it may keep an inner hydrogen bond that they would really open. A free ligand, or an ion with only water's ligands, usually has the mean of two or three independent searches. Any CCSD(T) value with outer waters is ωB97M-V's, plus what CCSD(T) changes in the reaction without them, in which each proton is for this counted as H₃O⁺ less H₂O. There is none if a species has another form among the waters.", "free_energies": "All methods share the terms for nuclear motion: a rigid rotor with B3LYP-D4's unscaled harmonic vibrations, from differences of its forces, with Grimme's free-rotor entropy for modes under about 100 cm⁻¹. Small imaginary wavenumbers, which waters' nearly free turns often give, count as real. The terms include the spin's multiplicity and the symmetry number, which for a complex and its clusters is that of its donors on the nearest ideal polyhedron, halved if it's chiral and its ligand isn't. A linear complex has the whole molecule's, if that is larger. Other forms, conformers and orbital degeneracy aren't counted. Solutes are at 1 mol/L, and water is the pure liquid.", "stand_ins": "So it searched again, with a closed-shell element standing in for the centre, for the forms of [Co(CH₂N₅)(H₂O)₅]²⁺, and for the forms of [Co(CH₂N₅)(OH)(H₂O)₄]⁺. DFT relaxed both results with the real element, and the second was taken if it was clearly lower or a new form.", "energies": "Final energies are single points by PySCF, in the def2-TZVPD basis with density fitting, in SMD's continuum of water at 25 °C, with SMD18's radii for Br and I and at least 2 Å for each metal. Elements past Kr have def2's scalar-relativistic core potentials, and there is no other relativity, no spin–orbit coupling and no counterpoise correction. The second continuum is C-PCM, with 1.2 times the van der Waals radii (1.32 Å for H, and at least 2.4 Å for metals) and no surface tensions. The values in a vacuum are on the same structures. There most ions with two or more negative charges don't bind their last electrons, which only the basis holds in. Open shells are unrestricted. Several fillings of the centre's open shell were tried where its levels lie close. ", "water": "With outer waters, a water molecule's chemical potential is the step from (H₂O)₁₂ to (H₂O)₁₃, by the means of about 16 searches of each. Without them, it's that of one molecule in the continuum, at 55.34 mol/L.", "protons": "With outer waters, the proton's chemical potential is calculated, as the step from (H₂O)₁₂ to H⁺(H₂O)₁₂. Without them it isn't calculated: its hydration free energy is −1112.5 kJ/mol, which Tissandier and colleagues derived from measurements (as given by Kelly, Cramer and Truhlar, J. Phys. Chem. B 111, 408).", "properties": "Charges, spins and Wiberg's bond orders are of ωB97M-V's orbitals in SMD, in intrinsic atomic orbitals that are built on the free atoms' Hartree–Fock orbitals. The frontier levels are that calculation's too, where the lowest empty one is often a diffuse state, and the dipole is about the centre of mass.", "tests": "Of 464 species that were searched again with twice the starts, 13 came out over 14 kJ/mol lower with outer waters, which is 2.5 powers of ten in a constant, and 13 as much higher. The largest fall was 25 kJ/mol. Of 925 searches of outer waters on ions that had several, 1 ended over 25 kJ/mol above their middle one, or the lower of two. Such a stray is left out, but wouldn't be noticed in a complex with a ligand, which nearly always has only one. In 189 reactions with no outer waters, ωB97M-V/def2-QZVPPD was 2.9 kJ/mol from the main method on average (4.2% of their free energies' mean size). In 189 reactions with no outer waters, ωB97M-V by Psi4 was 0.9 kJ/mol from the main method on average (1.3% of their free energies' mean size).", "runs": "The runs below include those on rival forms, whose warnings needn't apply to the forms that are used."}, "doubts": ["Some of these results are doubtful; see the notes after them."], "results": [{"model": "with 12 outer waters", "equation": "[Co(CH₂N₅)(H₂O)₅]²⁺ ⇌ [Co(CH₂N₅)(OH)(H₂O)₄]⁺ + H⁺", "known_error": "Against 183 pKa values of complexes and oxoacids that were measured, or follow from measured constants, ωB97M-V's values with 12 outer waters were 1.6 powers of ten off on average (26% of their mean size), with a mean error of −0.3. The other methods' average misses were: PBE0-D3(BJ) 2.2, r²SCAN-D4 2.6, CCSD(T) 2.1 (on 81). Between like-charged cases that differ only in the ion or the ligand, the 1548 changes were off by 55% of their measured mean size, and 90% of the 1221 of a power of ten or more had the right sign. Within one oxidation state, the 563 changes were off by 80% of their measured mean size, and 85% of the 362 of a power of ten or more had the right sign. The check of ωB97M-V, whose marks were 2 powers of ten, 50% and 85%, was missed. For the 27 with this case's charges, the mean error was −0.4, with a standard deviation of 1.6. Too few have this ion or this ligand to give an error for those.", "scatter": "Independent searches of one solute's outer waters scatter by about 6 kJ/mol, which here is a standard deviation of about 1.4 in the value.", "pKa": {"ωB97M-V": 6.2, "PBE0-D3(BJ)": 8.4, "r²SCAN-D4": -6.8}, "agreement": "The 3 methods differ in sign, and span 15.2, or 245% of ωB97M-V's value. They share the structures and the model of the water, whose errors aren't in that spread."}, {"model": "with no outer waters", "equation": "[Co(CH₂N₅)(H₂O)₅]²⁺ ⇌ [Co(CH₂N₅)(OH)(H₂O)₄]⁺ + H⁺", "known_error": "Against 184 pKa values of complexes and oxoacids that were measured, or follow from measured constants, ωB97M-V's values with no outer waters were 3.7 powers of ten off on average (61% of their mean size), with a mean error of −1.6. The other methods' average misses were: PBE0-D3(BJ) 3.7, r²SCAN-D4 3.6, LC-ωPBE-D3(BJ) 3.8, CCSD(T) 4.3 (on 98). Between like-charged cases that differ only in the ion or the ligand, the 1583 changes were off by 91% of their measured mean size, and 87% of the 1256 of a power of ten or more had the right sign. Within one oxidation state, the 564 changes were off by 118% of their measured mean size, and 85% of the 363 of a power of ten or more had the right sign. The check of ωB97M-V, whose marks were 2 powers of ten, 50% and 85%, was missed. For the 27 with this case's charges, the mean error was −3.1, with a standard deviation of 2.6. Too few have this ion or this ligand to give an error for those.", "pKa": {"ωB97M-V": 6.6, "PBE0-D3(BJ)": 11.1, "r²SCAN-D4": -3.5, "LC-ωPBE-D3(BJ)": 6.5}, "agreement": "The 4 methods differ in sign, and span 14.6, or 221% of ωB97M-V's value. They share the structures and the model of the water, whose errors aren't in that spread.", "in_another_continuum": {"ωB97M-V in C-PCM": 5.4}}], "free_energy's_parts_kJ_per_mol": {"ωB97M-V energy in a vacuum": 574.2, "ωB97M-V SMD solvation": 593.4, "the protons' cited hydration": -1112.5, "B3LYP-D4 nuclear motion, with spin and symmetry": -17.4, "total with no outer waters": 37.7, "ωB97M-V change to the model with outer waters": -2.5, "total with 12 outer waters": 35.2}, "species": [{"species": "[Co(CH₂N₅)(H₂O)₅]²⁺", "spin": "quintet", "spins_tried": ["singlet", "quintet"], "ωB97M-V_⟨S²⟩": 6.016, "coordination_number": 6, "shape": "octahedral", "opposite_each_other": ["H₂O and H₂O", "H₂O and H₂O", "H₂O and ring N (like atom 1) of CH₂N₅"], "bonds_to_the_centre": [{"donor": "ring N (like atom 1) of CH₂N₅", "B3LYP-D4_lengths_Å": [2.127], "ωB97M-V_bond_orders": [0.19]}, {"donor": "H₂O", "B3LYP-D4_lengths_Å": [2.099, 2.107, 2.112, 2.132, 2.169], "ωB97M-V_bond_orders": [0.17, 0.17, 0.16, 0.16, 0.14]}], "ωB97M-V_charges_e": {"Co": 1.43, "CH₂N₅": 0.07, "H₂O, on average": 0.1}, "ωB97M-V_spin_on_the_centre": 2.8, "most_positive_proton": {"on": "O", "ωB97M-V_charge_e": 0.44, "B3LYP-D4_bond_length_Å": 0.972}, "ωB97M-V_levels_eV": {"highest filled": -9.829, "lowest empty": -2.794}, "ωB97M-V_dipole_D": 20.7, "ωB97M-V_SMD_solvation_energy_kJ_per_mol": -954.1, "B3LYP-D4_zero_point_energy_kJ_per_mol": 460.9, "symmetry_number": 4, "searched": {"relaxations by the learned potential": 660, "constitutions ranked by DFT": 63, "forms that DFT began to relax": 27}, "other_forms": [{"form": "[Co(CH₂N₅)(H₂O)₅]²⁺", "spin": "quintet", "shape": "octahedral", "donors": {"ring N (like atom 2) of CH₂N₅": 1, "H₂O": 5}, "free_energy_above_it_with_no_outer_waters_kJ_per_mol": {"ωB97M-V": -1.4, "PBE0-D3(BJ)": -1.5, "r²SCAN-D4": -9.0, "LC-ωPBE-D3(BJ)": -2.1}}, {"form": "[Co(CH₃N₅)(OH)(H₂O)₄]²⁺", "spin": "singlet", "shape": "octahedral", "donors": {"ring N (like atom 1) of CH₃N₅": 1, "H₂O": 4, "OH": 1}, "the_ligands'_movable_protons_are_on": {"ring N (like atom 1)": 1}, "free_energy_above_it_with_no_outer_waters_kJ_per_mol": {"ωB97M-V": 42.6, "PBE0-D3(BJ)": 53.4, "r²SCAN-D4": -20.7, "LC-ωPBE-D3(BJ)": 23.8}}], "B3LYP-D4_harmonic_wavenumbers_cm⁻¹": "97i 36 50 67 84 92 101 120 125 133 143 148 152 163 176 185 209 248 276 286 308 315 331 343 370 393 397 410 436 494 546 554 583 584 588 612 649 747 774 781 958 973 1082 1111 1265 1343 1439 1508 1576 1578 1580 1582 1587 1663 3300 3563 3734 3746 3747 3748 3751 3809 3824 3825 3825 3826", "B3LYP-D4_atoms_Å": "Co 0.000 0.000 0.000; N -2.430 -1.051 -2.429; C -1.817 0.090 -2.648; N -0.818 0.615 -1.864; N -0.477 1.735 -2.423; N -1.239 1.924 -3.543; N -2.062 0.940 -3.695; H -2.118 -1.638 -1.637; H -3.167 -1.369 -3.062; O 0.729 1.936 0.401; O -0.795 -1.990 -0.338; O -1.788 0.414 1.019; O 0.836 -0.552 1.881; O 1.793 -0.514 -0.992; H 1.280 2.034 1.195; H 1.212 2.379 -0.316; H -0.158 -2.612 -0.729; H -1.134 -2.429 0.461; H -2.574 -0.087 0.749; H -1.755 0.357 1.988; H 0.539 -1.404 2.241; H 1.806 -0.580 1.921; H 1.725 -1.126 -1.743; H 2.518 -0.849 -0.440", "forms_compared_with_outer_waters": {"about": "Each is from its own search, and as DFT left it. Their free energies are by ωB97M-V and the learned potential's vibrations, and are unsure by about 10 kJ/mol. ", "forms": [{"form": "[Co(CH₂N₅)(H₂O)₅]²⁺", "spin": "quintet", "shape": "octahedral", "donors": {"ring N (like atom 1) of CH₂N₅": 1, "H₂O": 5}, "free_energy_kJ_per_mol": 0}, {"form": "[Co(CH₂N₅)(H₂O)₅]²⁺", "spin": "quintet", "shape": "octahedral", "donors": {"ring N (like atom 2) of CH₂N₅": 1, "H₂O": 5}, "free_energy_kJ_per_mol": 4}, {"form": "[Co(CH₃N₅)(OH)(H₂O)₄]²⁺", "spin": "singlet", "shape": "octahedral", "donors": {"ring N (like atom 1) of CH₃N₅": 1, "H₂O": 4, "OH": 1}, "the_ligands'_movable_protons_are_on": {"ring N (like atom 1)": 1}, "free_energy_kJ_per_mol": 23}]}, "its_clusters_with_outer_waters": [{"hydrogen_bonds_given_to_the_outer_waters": 10, "hydrogen_bonds_taken_from_them": 3, "ωB97M-V_charge_on_them_e": 0.54, "B3LYP-D4_bonds_to_the_centre_Å": {"ring N (like atom 1) of CH₂N₅": [2.212], "H₂O": [2.059, 2.108, 2.145, 2.155, 2.183]}, "ωB97M-V_chemical_potential_less_that_with_no_outer_waters_kJ_per_mol": -25.6}], "the_first_cluster's_B3LYP-D4_atoms_Å": "Co 0.000 0.000 0.000; N -2.705 -1.031 -1.938; C -2.265 0.162 -2.271; N -1.180 0.782 -1.700; N -1.055 1.907 -2.328; N -2.040 2.019 -3.271; N -2.790 0.968 -3.249; H -2.172 -1.581 -1.222; H -3.516 -1.425 -2.420; O 0.919 1.903 0.368; O -0.926 -1.974 -0.106; O -1.719 0.458 1.130; O 1.174 -0.743 1.647; O 1.338 -0.684 -1.407; H 1.763 1.774 0.869; H 1.153 2.453 -0.421; H -0.256 -2.655 -0.363; H -1.291 -2.198 0.787; H -1.975 -0.291 1.717; H -1.598 1.264 1.682; H 0.710 -0.878 2.516; H 1.909 -0.108 1.835; H 2.091 -0.127 -1.756; H 1.581 -1.631 -1.393; O -0.424 1.497 4.752; H -0.508 2.005 3.910; H 0.335 1.888 5.211; O -4.318 -3.153 3.279; H -4.200 -4.078 3.550; H -4.706 -2.721 4.056; O 3.227 0.975 -2.268; H 3.877 0.966 -1.529; H 2.732 1.817 -2.189; O 1.445 3.144 -1.972; H 1.513 4.105 -2.070; H 0.536 2.895 -2.261; O 3.095 1.169 1.772; H 3.855 0.990 1.159; H 3.454 1.617 2.552; O 4.921 0.569 -0.105; H 4.988 -0.424 -0.125; H 5.830 0.901 -0.061; O -2.015 -1.959 2.354; H -2.818 -2.390 2.730; H -1.387 -1.797 3.094; O -0.815 2.738 2.331; H -0.139 2.658 1.616; H -1.211 3.617 2.241; O 2.727 -2.967 1.244; H 2.155 -2.191 1.470; H 2.816 -3.487 2.056; O 1.201 -3.432 -0.935; H 1.798 -3.510 -0.153; H 1.255 -4.271 -1.416; O -0.048 -1.075 4.028; H -0.174 -0.147 4.365; H 0.458 -1.547 4.706; O 4.949 -2.126 -0.142; H 4.167 -2.447 0.370; H 4.812 -2.456 -1.043"}, {"species": "[Co(CH₂N₅)(OH)(H₂O)₄]⁺", "spin": "singlet", "spins_tried": ["singlet", "quintet"], "coordination_number": 6, "shape": "octahedral", "opposite_each_other": ["H₂O and H₂O", "H₂O and OH", "H₂O and ring N (like atom 2) of CH₂N₅"], "bonds_to_the_centre": [{"donor": "ring N (like atom 2) of CH₂N₅", "B3LYP-D4_lengths_Å": [1.882], "ωB97M-V_bond_orders": [0.47]}, {"donor": "OH", "B3LYP-D4_lengths_Å": [1.837], "ωB97M-V_bond_orders": [0.61]}, {"donor": "H₂O", "B3LYP-D4_lengths_Å": [1.933, 1.934, 1.963, 1.996], "ωB97M-V_bond_orders": [0.34, 0.34, 0.27, 0.23]}], "ωB97M-V_charges_e": {"Co": 1.43, "CH₂N₅": -0.57, "H₂O, on average": 0.17, "OH": -0.54}, "most_positive_proton": {"on": "O", "ωB97M-V_charge_e": 0.447, "B3LYP-D4_bond_length_Å": 0.974}, "ωB97M-V_levels_eV": {"highest filled": -8.962, "lowest empty": -0.322}, "ωB97M-V_dipole_D": 11.72, "ωB97M-V_SMD_solvation_energy_kJ_per_mol": -360.7, "B3LYP-D4_zero_point_energy_kJ_per_mol": 449.5, "symmetry_number": 1, "searched": {"relaxations by the learned potential": 656, "constitutions ranked by DFT": 77, "forms that DFT began to relax": 27}, "other_forms": [{"form": "[Co(CH₂N₅)(OH)(H₂O)₃]⁺", "spin": "quintet", "shape": "trigonal bipyramidal", "donors": {"ring N (like atom 1) of CH₂N₅": 1, "H₂O": 3, "OH": 1}, "free_energy_above_it_with_no_outer_waters_kJ_per_mol": {"ωB97M-V": -7.6, "PBE0-D3(BJ)": -28.8, "r²SCAN-D4": 42.0, "LC-ωPBE-D3(BJ)": -1.8}}, {"form": "[Co(CH₃N₅)(OH)₂(H₂O)₃]⁺", "spin": "singlet", "shape": "octahedral", "donors": {"ring N (like atom 1) of CH₃N₅": 1, "H₂O": 3, "OH": 2}, "the_ligands'_movable_protons_are_on": {"ring N (like atom 1)": 1}, "free_energy_above_it_with_no_outer_waters_kJ_per_mol": {"ωB97M-V": 2.5, "PBE0-D3(BJ)": 0.9, "r²SCAN-D4": -0.5, "LC-ωPBE-D3(BJ)": -1.2}}, {"form": "[Co(CH₂N₅)(OH)(H₂O)₄]⁺", "spin": "singlet", "shape": "octahedral", "donors": {"ring N (like atom 1) of CH₂N₅": 1, "H₂O": 4, "OH": 1}, "free_energy_above_it_with_no_outer_waters_kJ_per_mol": {"ωB97M-V": 21.2, "PBE0-D3(BJ)": 27.3, "r²SCAN-D4": 29.8, "LC-ωPBE-D3(BJ)": 26.0}}], "B3LYP-D4_harmonic_wavenumbers_cm⁻¹": "143i 48 68 85 107 135 166 180 195 199 216 226 242 246 279 304 307 327 350 370 393 428 445 457 489 500 557 596 614 709 713 722 741 765 768 782 877 934 965 1056 1098 1111 1231 1286 1333 1462 1546 1578 1583 1595 1600 1626 3408 3503 3554 3660 3710 3722 3729 3733 3785 3794 3795", "B3LYP-D4_atoms_Å": "Co 0.000 0.000 0.000; N -2.727 0.010 4.415; C -1.824 -0.350 3.456; N -1.645 0.297 2.294; N -0.730 -0.449 1.676; N -0.362 -1.474 2.384; N -1.037 -1.449 3.527; H -2.552 -0.364 5.344; H -3.018 0.984 4.409; O 0.740 0.516 -1.744; O 1.417 1.067 0.915; O -1.269 -0.941 -0.937; O -1.098 1.592 -0.004; O 1.153 -1.548 0.101; H 0.958 -1.996 0.957; H -1.744 1.536 -0.731; H -1.854 -1.404 -0.318; H 1.700 0.377 -1.827; H 2.301 0.665 0.857; H 0.331 -0.017 -2.450; H 1.509 1.965 0.551; H 0.896 -2.185 -0.590; H -1.628 1.543 0.831", "forms_compared_with_outer_waters": {"about": "Each is from its own search, and as DFT left it. Their free energies are by ωB97M-V and the learned potential's vibrations, and are unsure by about 10 kJ/mol. ", "forms": [{"form": "[Co(CH₂N₅)(OH)(H₂O)₄]⁺", "spin": "singlet", "shape": "octahedral", "donors": {"ring N (like atom 2) of CH₂N₅": 1, "H₂O": 4, "OH": 1}, "free_energy_kJ_per_mol": 0}, {"form": "[Co(CH₂N₅)(OH)(H₂O)₃]⁺", "spin": "quintet", "shape": "trigonal bipyramidal", "donors": {"ring N (like atom 1) of CH₂N₅": 1, "H₂O": 3, "OH": 1}, "free_energy_kJ_per_mol": 22}]}, "its_clusters_with_outer_waters": [{"hydrogen_bonds_given_to_the_outer_waters": 8, "hydrogen_bonds_taken_from_them": 5, "ωB97M-V_charge_on_them_e": 0.27, "B3LYP-D4_bonds_to_the_centre_Å": {"ring N (like atom 2) of CH₂N₅": [1.906], "OH": [1.872], "H₂O": [1.905, 1.954, 1.955, 1.965]}, "ωB97M-V_chemical_potential_less_that_with_no_outer_waters_kJ_per_mol": -35.2}], "the_first_cluster's_B3LYP-D4_atoms_Å": "Co 0.000 0.000 0.000; N -3.705 0.542 3.591; C -2.620 0.039 2.934; N -2.158 0.489 1.760; N -1.145 -0.338 1.486; N -0.980 -1.229 2.412; N -1.903 -1.027 3.350; H -3.771 0.315 4.579; H -3.961 1.500 3.363; O 1.158 0.419 -1.516; O 1.162 0.973 1.251; O -1.138 -0.887 -1.192; O -0.921 1.698 -0.300; O 1.000 -1.601 0.256; H 1.570 -1.572 1.070; H -1.402 1.661 -1.182; H -1.765 -1.472 -0.717; H 2.124 0.454 -1.230; H 1.890 0.429 1.640; H 1.105 -0.333 -2.152; H 1.503 1.831 0.904; H 0.451 -2.444 0.269; H -1.626 1.721 0.390; O 1.948 -1.628 4.851; H 1.006 -1.691 5.153; H 2.378 -1.030 5.482; O -0.292 -3.884 0.244; H 0.199 -4.325 -0.491; H 0.045 -4.198 1.110; O -2.186 1.114 -2.533; H -1.679 1.258 -3.347; H -1.877 0.230 -2.176; O 0.306 -3.753 2.920; H 1.213 -3.622 3.233; H -0.028 -2.844 2.740; O 0.954 -4.567 -2.079; H 1.908 -4.727 -2.023; H 0.867 -3.645 -2.425; O 2.598 -1.021 2.309; H 3.540 -1.233 2.221; H 2.345 -1.237 3.248; O 1.362 3.410 0.084; H 0.483 3.128 -0.238; H 1.195 4.169 0.665; O 3.856 3.254 -1.079; H 2.934 3.412 -0.772; H 3.868 3.530 -2.008; O -0.661 -1.896 5.684; H -0.886 -1.310 6.422; H -1.227 -1.590 4.928; O -2.817 -2.826 0.016; H -3.128 -2.583 0.900; H -1.975 -3.315 0.168; O 0.536 -1.949 -2.891; H 0.202 -1.865 -3.797; H -0.222 -1.671 -2.291; O 3.696 0.544 -0.830; H 3.858 1.520 -0.905; H 3.786 0.341 0.114"}], "notes_on_the_results": {"doubts": ["[Co(CH₂N₅)(H₂O)₅]²⁺: Its CH₂N₅ has a spin population of 1.0 in ωB97M-V, and so is largely a radical. The centre's oxidation state is only formal.", "[Co(CH₂N₅)(H₂O)₅]²⁺: In a cluster with outer waters: Its CH₂N₅ has a spin population of 1.0 in ωB97M-V, and so is largely a radical. The centre's oxidation state is only formal.", "[Co(CH₂N₅)(OH)(H₂O)₄]⁺: It has an imaginary wavenumber of 143i cm⁻¹, which was counted as real, so it may not be a minimum."]}, "run_times": ["a search by a learned potential (OrbMol-v2, with a cheap continuum), with single points and forces by B3LYP-D4 in C-PCM water in PySCF, 4 runs (23 to 24 atoms): 637 to 2,743 s each on 16 vCPUs (AMD EPYC).", "relaxation of the likeliest forms by B3LYP-D4 in C-PCM water, in PySCF, 5 runs (23 to 24 atoms): 168 to 1,843 s each on 8 vCPUs (AMD EPYC, Intel Xeon).", "a search by a learned potential (OrbMol-v2, with a cheap continuum and a closed-shell stand-in for the centre), with single points and forces by B3LYP-D4 in C-PCM water in PySCF, 2 runs (23 to 24 atoms): 1,576 to 1,627 s each on 16 vCPUs (AMD EPYC).", "relaxation of the likeliest forms by B3LYP-D4 in C-PCM water, in PySCF, 3 runs (23 to 24 atoms): 431 to 2,951 s each on 16 vCPUs (AMD EPYC, Intel Xeon).", "a search by a learned potential (OrbMol-v2, with a cheap continuum), with single points by B3LYP-D4 in C-PCM water in PySCF (3 atoms): 18 s on 8 vCPUs (AMD EPYC).", "relaxation of the likeliest forms by B3LYP-D4 in C-PCM water, in PySCF (3 atoms): 17 s on 4 vCPUs (AMD EPYC).", "vibrations by B3LYP-D4 in C-PCM water, in PySCF (3 atoms): 5 s on 4 vCPUs (AMD EPYC).", "def2-TZVPD single points in PySCF, in four functionals in SMD water, and in ωB97M-V also in C-PCM and a vacuum, 20 runs (3 to 24 atoms): 11 to 1,837 s each on 4 vCPUs (AMD EPYC, Intel Xeon).", "vibrations by B3LYP-D4 in C-PCM water, in PySCF, 7 runs (20 to 24 atoms): 472 to 1,335 s each on 16 vCPUs (AMD EPYC, Intel Xeon).", "a search of outer waters by a learned potential (OrbMol-v2, with a cheap continuum), 5 runs (56 to 60 atoms): 1,275 to 1,381 s each on 32 vCPUs (AMD EPYC).", "relaxation with outer waters by B3LYP-D4 in C-PCM water, in PySCF, 4 runs (56 to 60 atoms): 2,000 to 3,878 s each on 32 vCPUs (AMD EPYC, Intel Xeon).", "def2-TZVPD single points in PySCF, in three functionals in SMD water, 5 runs (56 to 60 atoms): 1,209 to 1,887 s each on 32 vCPUs (AMD EPYC).", "vibrations with outer waters by B3LYP-D4 in C-PCM water, in PySCF, 8 runs (59 to 60 atoms): 1,572 to 2,780 s each on 32 vCPUs (AMD EPYC, Intel Xeon).", "relaxation with outer waters by B3LYP-D4 in C-PCM water, in PySCF (59 atoms): 2,102 s on 16 vCPUs (AMD EPYC)."]}